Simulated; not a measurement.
{"formula": "CaGaNbO5", "space_group": "C2/c", "property": "electric field gradients and quadrupole couplings", "method": {"name": "r²SCAN", "program": "dft", "known_error": "In our tests on 74 crystals, 83 quadrupole couplings of various elements lay typically 10% from the measured ones, and within 25% four times in five, though small ones can be far off."}, "notes": ["The gradients are for atoms at rest. Vzz is the tensor's principal value of largest size. A coupling is the size of eQVzz/h, for the isotope's tabulated quadrupole moment Q (Stone, IAEA, INDC(NDS)-0833, 2021). A site's number counts its element's sites in the structure's order.", "The remaining notes are on the crystal's structure and ground state.", "In a wide-gap oxide of Ti, V, Nb, Ta, Mo or W, the gap in r²SCAN is typically 0 to 15% below the measured edge of absorption, by our tests."], "values": {"sites": {"Ca": {"Vzz_1e21_V_per_m2": 5.29, "asymmetry": 0.1, "isotope": "43Ca", "quadrupole_coupling_size_MHz": 5.22, "highest_NQR_line_MHz": 1.12}, "Ga": {"Vzz_1e21_V_per_m2": 3.22, "asymmetry": 0.34, "Vzz_axis": "at 49° to its shortest bond (to O)", "isotope": "69Ga", "quadrupole_coupling_size_MHz": 13.3, "highest_NQR_line_MHz": 6.79}, "Nb": {"Vzz_1e21_V_per_m2": 5.8, "asymmetry": 0.54, "isotope": "93Nb", "quadrupole_coupling_size_MHz": 44.8, "highest_NQR_line_MHz": 7.29}, "O1": {"Vzz_1e21_V_per_m2": -1.9, "asymmetry": 0.12, "isotope": "17O", "quadrupole_coupling_size_MHz": 1.18, "highest_NQR_line_MHz": 0.352}, "O2": {"Vzz_1e21_V_per_m2": 5.01, "asymmetry": 0.12, "isotope": "17O", "quadrupole_coupling_size_MHz": 3.1, "highest_NQR_line_MHz": 0.927}, "O3": {"Vzz_1e21_V_per_m2": 4.54, "asymmetry": 0.24, "isotope": "17O", "quadrupole_coupling_size_MHz": 2.81, "highest_NQR_line_MHz": 0.833}}}, "structure": {"cell": {"a": 6.75, "b": 9.074, "c": 7.417, "beta": 114.17}, "sites": [["Ca", "4e", 0, 0.3299, 0.25], ["Ga", "4e", 0, 0.6841, 0.25], ["Nb", "4a", 0, 0, 0], ["O", "4e", 0, 0.0715, 0.25], ["O", "8f", 0.1066, 0.2025, 0.6058], ["O", "8f", 0.1934, 0.4464, 0.9195]], "relaxed_in": "r²SCAN", "starting_structure": "a calculated one from the Alexandria database"}, "ground_state": {"method": "r²SCAN", "program": "dft", "energy_above_hull_meV_per_atom": 29, "magnetic_order": "none"}, "notes_on_the_results": {"notes": ["By Löwdin's projections, Ga's p orbital along the axis of Vzz holds 0.42 electrons, and the two across it 0.45 each on average. These counts move charge from anions to cations, so they compare only between sites with like neighbours, and to about 0.03 electron. In our tests an imbalance of under 0.2 electron followed the gradient poorly."]}, "run_times": {"this_property": ["r²SCAN single point with electric field gradients (16 atoms, 192 k-points): 9 s on 16 vCPUs (AMD EPYC).", "r²SCAN single point (16 atoms, 192 k-points): 8 s on 16 vCPUs (AMD EPYC).", "Together these used 4.5 vCPU-minutes."]}}